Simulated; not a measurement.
{"formula": "LiNb3O8", "space_group": "Cmcm", "property": "band gap under pressure", "method": {"name": "r²SCAN, from cells of slightly less and more volume with the shape and atoms relaxed, at 0 K", "program": "dft", "known_error": "In our tests of r²SCAN on nine mostly stiff crystals without moments, the gap's dE/d ln V was on average 1.0 eV from the measured one and its dE/dP 7 meV per GPa, though a soft crystal's error per GPa can be many times that."}, "notes": ["The remaining notes are on the crystal's structure and ground state.", "In a wide-gap oxide of Ti, V, Nb, Ta, Mo or W, the gap in r²SCAN is typically 0 to 15% below the measured edge of absorption, by our tests."], "caution": "Some of these results are doubtful; see the notes after them.", "values": {"gap_slope_with_pressure_meV_per_GPa": 19.2, "gap_slope_with_log_volume_eV": -2.01, "least_direct_gap_slope_with_log_volume_eV": -1.04, "hydrostatic_bulk_modulus_GPa": 104}, "structure": {"cell": {"a": 3.804, "b": 20.675, "c": 8.832}, "sites": [["Li", "4c", 0, 0.0139, 0.25], ["Nb", "4c", 0, 0.2596, 0.25], ["Nb", "8f", 0, 0.1274, 0.5562], ["O", "4c", 0, 0.788, 0.25], ["O", "4c", 0, 0.9208, 0.25], ["O", "8f", 0, 0.0645, 0.0746], ["O", "8f", 0, 0.2039, 0.0919], ["O", "8f", 0, 0.3469, 0.0909]], "relaxed_in": "r²SCAN", "starting_structure": "a guess, made by putting other elements into another crystal's structure, and relaxing or resizing it with learned potentials"}, "ground_state": {"method": "r²SCAN", "program": "dft", "energy_above_hull_meV_per_atom": 36, "band_gap_eV": 3.14, "magnetic_order": "none"}, "notes_on_the_results": {"notes": ["With 2% less and more volume (steps of 0.02 in ln V), and the shape and atoms relaxed, the pressure changes by +2.23 and −1.95 GPa, which is a bulk modulus of 104 GPa. Each 1% of volume changes a by 0.27%, b by 0.45% and c by 0.28%.", "The r²SCAN gap changes by +40 meV when squeezed and by −40 meV when stretched, so dE/d ln V is −2.01 eV and dE/dP is 19.2 meV per GPa.", "The least direct gap changes by +20 meV when squeezed and by −21 meV when stretched, so its dE/d ln V is −1.04 eV and its dE/dP is 10.0 meV per GPa.", "In this method a strain lowers the structure's energy, so it is mechanically unstable, and these results are for it with its symmetry kept.", "The remaining notes are on the crystal's structure and ground state.", "The crystal lies 36 meV per atom above another structure of this formula, a measured one (COD 9015591) in space group P2_1/c."]}, "run_times": {"this_property": ["r²SCAN relaxation in a fixed cell, 6 runs (24 atoms, 120 k-points): from 18 s (3 steps) to 43 s (6 steps) on 16 vCPUs (AMD EPYC), summing to 2.9 min.", "r²SCAN single point with band energies, 3 runs (24 atoms, 36 k-points): from 7 s (bands at 27 k-points) to 9 s (bands at 31 k-points) on 16 vCPUs (AMD EPYC), summing to 25 s.", "Together these used 53 vCPU-minutes."]}}